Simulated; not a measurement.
{"formula": "Tl3V2Br9", "space_group": "P6_3/mmc", "property": "relaxed structure and formation energy", "method": {"name": "r²SCAN+U+rVV10 (U = 1 eV on V)", "program": "our DFT code", "known_error": "On oxides and halides with a U in our tests, it missed measured formation enthalpies by 0.03 eV per atom and volumes by 2% on average. Its competing phases and elements may have used any of our builds. Put on one zero, their energies agreed within 0.13 meV per atom in nine of ten, but about one magnetic run in fifty ended in another state."}, "notes": ["A learned potential took the relaxation's first steps, and DFT finished it. No distortion of lower symmetry was looked for, except any that an order of spins or orbitals brings, so the crystal may be unstable against one.", "The values with spin–orbit coupling rest on a further run, with no atom moved and the spins started along c. All the others leave it out. In our tests on six compounds, our DFT code and VASP differed by 0.01 eV per atom on average in the coupling's effect on the formation energy.", "The hull is built from a list of measured and predicted phases of these elements, in the same method. Most of those were relaxed by a learned potential and then loosely by DFT, which in a few left the potential's cell as it was.", "The energies of the metals with a U, and of O₂, F₂ and Cl₂, each have a shift that is fitted to measured formation enthalpies.", "A label such as Tl1 counts that element's sites, in the structure's order.", "The formation energy is relative to hcp Tl, V's fitted energy and solid Br₂.", "Our list of phases has no other structure of this formula, so none was compared.", "In our tests on five chlorides and bromides, the gap in r²SCAN with a U was up to 1.5 eV too narrow.", "r²SCAN+U+rVV10 can choose the wrong magnetic order, or give one to a crystal that really has none."], "caution": "Some of these results are doubtful; see the notes after them.", "values": {"formation_energy_eV_per_atom": -1.018, "energy_above_hull_meV_per_atom": 0, "band_gap_eV": 1.01, "gap_is_direct": false, "least_direct_gap_eV": 1.18, "density_g_per_cm3": 5.76, "volume_Å3_per_atom": 29.52, "magnetic_order": "antiferromagnetic", "kind_of_order_is_decided_in_this_method": true, "net_moment_μB_per_formula_unit": 0.0, "formation_energy_with_spin_orbit_eV_per_atom": -0.975, "band_gap_with_spin_orbit_eV": 0.96, "dimensions_of_bonding": 3, "is_polar": false, "nearest_neighbours_Å": {"V–Br": 2.46, "Tl–Br": 3.39}, "neighbours": {"Tl1": "12 Br (6 at 3.62 and 6 at 3.65 Å) [TlBr₁₂ anticuboctahedron]", "Tl2": "12 Br (3 at 3.39, 6 at 3.65 and 3 at 4.05 Å) and 1 V at 3.99 Å", "V": "6 Br (3 at 2.46 and 3 at 2.63 Å) [VBr₆ octahedron, angles 84 to 94°]", "Br1": "2 V at 2.63 Å (79° apart) and 4 Tl (2 at 3.62 and 2 at 4.05 Å)", "Br2": "1 V at 2.46 Å and 4 Tl (1 at 3.39 and 3 at 3.65 Å)"}, "shortest_distances_of_other_pairs_Å": {"V–V": 3.34}, "lowest_mixture_of_other_formulas": [{"formula": "VBr3", "space_group": "P-1", "share_of_atoms": 0.571, "formation_energy_eV_per_atom": -1.048, "structure_is_by_analogy": true}, {"formula": "TlBr", "space_group": "Pm-3m", "share_of_atoms": 0.429, "formation_energy_eV_per_atom": -0.954, "structure_is_from": "the Materials Project"}], "energy_above_that_mixture_meV_per_atom": -10}, "structure": {"cell": {"a": 7.245, "c": 18.184}, "sites": [["Tl", "2b", 0, 0, 0.25], ["Tl", "4f", "1/3", "2/3", 0.0613], ["V", "4f", "1/3", "2/3", 0.6582], ["Br", "6h", 0.505, 0.01, 0.25], ["Br", "12k", 0.1676, 0.3352, 0.5859]], "relaxed_in": "r²SCAN+U+rVV10 (U = 1 eV on V)", "before_relaxation": {"source": "a guess, made by putting other elements into another crystal's structure, and relaxing or resizing it with learned potentials", "space_group": "P6_3/mmc", "cell": {"a": 7.438, "c": 18.732}, "sites": [["Tl", "2b", 0, 0, 0.25], ["Tl", "4f", "1/3", "2/3", 0.0483], ["V", "4f", "1/3", "2/3", 0.6612], ["Br", "6h", 0.5109, 0.0218, 0.25], ["Br", "12k", 0.1732, 0.3464, 0.5876]]}}, "notes_on_the_results": {"notes": ["Through its 12 Br, Tl1 shares faces with 6 Tl and 6 V, and corners with 12 Tl. Through its 12 Br, Tl2 shares faces with 7 Tl and 4 V, and corners with 9 Tl and 3 V. Through its 6 Br, V shares faces with 7 Tl and 1 V, and corners with 3 Tl.", "Occupations of the d shells' natural orbitals, out of 1 for each spin, with U = 1 eV on V: V, majority 0.99 × 2, 0.32 × 2, 0.16 and minority 0.24 × 2, 0.10, 0.07 × 2.", "The electrons with a U may settle in several states, and this is the lowest that a search found in this cell.", "The band gap is indirect, from K to Γ. The least direct gap lies at K."]}, "run_times": {"relaxation_and_ground_state": ["The learned potential PET-OMat, first guess at the structure, which DFT may not use (28 atoms): 13 s on 4 vCPUs (AMD EPYC).", "Our DFT code, r²SCAN+U+rVV10 single point, 12 runs (spin-polarised): from 12 s (28 atoms, 32 k-points, light settings) to 48 s (56 atoms, 16 k-points, light settings) on 16 vCPUs, summing to 5.5 min.", "Our DFT code, r²SCAN+U+rVV10 single point, 2 runs (28 atoms, 9 k-points, spin-polarised, light settings): 34 to 36 s each on 4 vCPUs (Intel Xeon).", "Our DFT code, r²SCAN+U+rVV10 search for the lowest filling of the orbitals, 2 runs (28 atoms, 4 k-points, spin-polarised, light settings): 58 s to 9.6 min each on 4 vCPUs (Intel Xeon).", "Our DFT code, r²SCAN+U+rVV10 relaxation, 4 runs (28 atoms, spin-polarised): from 26 s (50 k-points, 2 steps) to 77 s (32 k-points, 7 steps) on 16 vCPUs (Intel Xeon), summing to 3.0 min.", "Our DFT code, r²SCAN+U+rVV10 single point (28 atoms, 32 k-points, light settings): 5.8 min on 4 vCPUs (Intel Xeon).", "Our DFT code, r²SCAN+U+rVV10 single point with band energies, 3 runs (28 atoms, spin-polarised): from 34 s (18 k-points, bands at 8 k-points) to 61 s (50 k-points, bands at 27 k-points) on 16 vCPUs (Intel Xeon), summing to 2.2 min.", "Our DFT code, r²SCAN+U+rVV10+SOC single point with band energies (28 atoms, 18 k-points, bands at 8 k-points): 86 s on 16 vCPUs (Intel Xeon).", "Together these used 4.4 vCPU-hours."]}}